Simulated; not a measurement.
{"film": "amorphous In–Ga oxide (In:Ga = 1:5)", "defect": "one added H", "method": "Plane-wave PAW DFT in VASP 6.6.1, with the potentials In_d, Ga_d_GW, Zn, O and H, at 450 eV, in a periodic amorphous cell of about 72 metal atoms, made self-consistent at the one k-point (¼, ¼, ¼). Each run begins with a rough one in PBEsol, which in a charged cell gives a BRMIX warning, as it starts from neutral atoms. Every run is a single point at a structure that r²SCAN relaxed in our DFT code, in a cell that a learned potential had quenched. A defect's structure is a minimum from a search about one site. It needn't be the lowest there, nor its charge the stable one. The cell has one defect for about 100 O, and a uniform background cancels any charge. Its O are matched to the perfect film's by the least movement, which also names any vacant site, and a distance from the defect is from the nearest of that site and its H. r²SCAN and LAK are meta-GGAs, and HSE06 is a screened hybrid. A quadrupole coupling, as NMR sees it, is C_Q = eQV_zz/h, where V_zz is the largest principal value in size of the electric field gradient at the nucleus, with the atoms at rest and no spin. η is that tensor's asymmetry, from 0 to 1, and near 1 the sign of C_Q means little. Q is 2.85783 for ²H, −25.58 for ¹⁷O, 772 for ¹¹⁵In, 107 for ⁷¹Ga and 122 for ⁶⁷Zn, in mb (Pyykkö, Mol. Phys. 116, 1328, 2018), the last good to 8%. The cores are frozen, so their polarisation is left out. The atoms described are any H, any hydroxyl's O, the nearest metal to any H on metal and, where electrons are trapped, the nearby metal or pair of metals whose spheres gain most s electrons in r²SCAN. Beside an H, those must also match the metals that hold the electrons in our DFT code. If that leaves no O or no metal, the most changed one is added, which is that within 4 Å whose 1s level the defect moves most, up or down. In, Ga and Zn count as bonded to O within 2.65, 2.35 and 2.5 Å, and to H within 2.45, 2.2 and 2.25, and H to O within 1.3.", "film's_making": "The film is modelled by 8 cubic, periodic and stoichiometric cells of 180 atoms, with no surface and no hydrogen of their own. A learned potential cooled each from a melt, at 10 K/ps from 1,900 to 700 K, at no pressure. r²SCAN relaxed the cells to zero pressure, though a cube keeps a shear stress of about 1 GPa, and aged them: it put a vacancy (neutral, and +2) or a proton at each O, or a hydride beside each metal atom, relaxed, undid that and relaxed again, and kept any form that was over 0.04 eV lower with no O–O or metal–metal bond. A wider search can still find lower ones. A sputtered or ALD film isn't made so, and its structure may differ.", "known_errors": "Against PySCF's r²SCAN with all electrons in 11 small molecules, the gradients at In, Ga and Zn were on average 10 to 12% too small with the usual potentials, and 2 to 4% with semicore ones, which free the next s and p shells. With either they were about 4% too small at O, and 3% too large at H. In four cells of amorphous InGaZnO₄, semicore potentials raised In's by 10%, Ga's by 9% and Zn's by 4%. No value here is corrected for that. In five defects' cells with the usual potentials, a cutoff of 600 eV or four k-points moved an element's in r²SCAN by under 1% on average. No larger cell was tried, and no second code has repeated a film.", "lab_check": "Against seven measured couplings of Zn, Ga and O in crystalline oxides and hydroxides, r²SCAN's median miss was 20%, which misses our bar of 15%, LAK's 20% and HSE06's 18%. r²SCAN's were 20 to 26% too small at three Ga, 43% at the one Zn, and up to 17% too large at three O. With semicore potentials, which we tried afterwards, its median miss was 18%. We found none at In or H, or in a film.", "series": "Quadrupole couplings: added H atoms in amorphous In–Ga oxide (In:Ga = 1:5)", "cell": {"name": "cell 5, site 147", "atoms_with_no_defect": "In12 Ga60 O108", "side_Å": 12.96, "film's_density_g/cm³": 5.5}, "charge": "−1", "hydrogen_is": "a hydroxyl", "atoms_within_4_Å_of_the_defect_or_described_below,_by_their_numbers_in_this_cell,_xyz_in_Å": "H 180: 0.00 0.00 0.00; O 98: -0.35 -0.03 0.90; O 127: 1.29 -0.84 -1.62; O 73: -1.21 0.94 -1.73; O 149: -1.51 -1.77 -0.64; Ga 42: -0.40 1.74 1.71; In 10: -0.46 -2.15 1.50; Ga 32: -2.58 0.01 -0.83; O 72: 1.57 1.78 1.37; Ga 43: 2.35 -1.66 -0.39; Ga 18: -0.27 -1.91 -2.23; In 1: -0.09 2.77 -1.32; O 116: -1.28 2.77 0.44; O 92: 1.82 2.09 -1.38; O 93: 1.16 -2.87 0.43; Ga 62: 2.87 1.54 0.05; O 147: 3.34 -0.28 0.35; O 125: -1.48 0.92 3.09; O 89: -3.48 0.41 0.82; Ga 57: -2.80 -0.20 2.48; O 166: 0.04 -0.72 -3.72; Ga 17: -1.28 0.53 -3.54; O 76: -2.38 -1.95 2.26; Ga 63: 2.22 -0.39 -3.19; In 0: -4.35 -0.55 -2.74", "about_this_form": ["A wider search in r²SCAN has since found a lower form at this site and charge.", "Its H is bonded as at charge +1, and metals nearby trap the two further electrons. Except in Ga-rich films with no In, such forms nearly always lie over their site's form at +1 in HSE06, even with the Fermi level at the conduction edge."], "nuclei": [{"nucleus": "²H of atom 180", "is": "a hydroxyl's H", "neighbours_(and_how_many_O_each_metal_has)": "nearest O at 0.969 and 2.23 Å; its O has Ga at 1.95 Å (5 O), In at 2.20 Å (6 O)", "C_Q_MHz": {"r²SCAN": 0.281, "LAK": 0.28, "HSE06": 0.282}, "η": {"r²SCAN": 0.08, "LAK": 0.08, "HSE06": 0.08}}, {"nucleus": "¹⁷O of atom 98", "is": "a hydroxyl's O", "neighbours_(and_how_many_O_each_metal_has)": "Ga at 1.95 Å (5 O), In at 2.20 Å (6 O); H at 0.969 Å", "from_the_defect_Å": 0.97, "in_the_perfect_film": "Ga at 1.84 Å (4 O), Ga at 1.90 Å (5 O), In at 2.17 Å (6 O)", "moved_from_there_Å": 0.23, "in_the_perfect_film_in_r²SCAN": {"C_Q_MHz": 4.64, "η": 0.39}, "C_Q_MHz": {"r²SCAN": 7.0, "LAK": 6.89, "HSE06": 7.12}, "η": {"r²SCAN": 0.87, "LAK": 0.98, "HSE06": 0.84}}, {"nucleus": "¹¹⁵In of atom 0", "is": "a metal with a share of the trapped electrons", "neighbours": "O at 2.16, 2.16, 2.22 and 2.35 Å; nearest metal Ga at 2.66 Å", "from_the_defect_Å": 5.17, "in_the_perfect_film": "O at 2.05, 2.13, 2.18, 2.18 and 2.19 Å; nearest metal Ga at 3.06 Å", "moved_from_there_Å": 0.38, "s_electrons_gained_in_r²SCAN": 0.14, "in_the_perfect_film_in_r²SCAN": {"C_Q_MHz": 137, "η": 0.7}, "C_Q_MHz": {"r²SCAN": 316, "LAK": 319, "HSE06": 334}, "η": {"r²SCAN": 0.86, "LAK": 0.93, "HSE06": 0.91}}, {"nucleus": "⁷¹Ga of atom 32", "is": "a metal with a share of the trapped electrons", "neighbours": "O at 1.89, 1.92 and 2.09 Å; nearest metal In at 2.66 Å", "from_the_defect_Å": 2.71, "in_the_perfect_film": "O at 1.82, 1.84, 1.89 and 1.91 Å; nearest metal Ga at 2.95 Å", "moved_from_there_Å": 0.93, "s_electrons_gained_in_r²SCAN": 0.1, "in_the_perfect_film_in_r²SCAN": {"C_Q_MHz": 16.2, "η": 0.87}, "C_Q_MHz": {"r²SCAN": 19.3, "LAK": 20.7, "HSE06": 20.3}, "η": {"r²SCAN": 0.47, "LAK": 0.29, "HSE06": 0.4}}], "other_atoms_within_4_Å": {"columns": "the atom (and its neighbours), its distance from the defect in Å, C_Q in MHz in the perfect film in r²SCAN, the same here in r²SCAN, LAK and HSE06, and η here in r²SCAN", "rows": ["O 127 (Ga3) 2.23 4.70 4.27 4.04 4.42 0.47", "O 73 (InGa2) 2.31 5.77 5.33 5.02 5.50 0.17", "O 149 (InGa3) 2.41 2.49 2.12 2.12 -2.07 0.95", "Ga 42 (5 O) 2.47 -12.1 6.5 6.5 6.7 0.16", "In 10 (6 O) 2.66 -256 -267 -265 -279 0.69", "O 72 (Ga3) 2.74 5.57 5.61 5.18 5.82 0.10", "Ga 43 (4 O) 2.90 15.4 15.5 15.5 16.1 0.84", "Ga 18 (5 O) 2.95 10.1 -9.8 -9.7 -10.0 0.81", "In 1 (5 O) 3.07 -271 238 238 249 0.90", "O 116 (In2Ga) 3.09 5.30 5.91 5.55 6.14 0.83", "O 92 (InGa2) 3.10 5.16 4.95 4.61 5.15 0.42", "O 93 (InGa2) 3.13 5.32 5.15 4.81 5.33 0.29", "Ga 62 (5 O) 3.26 8.9 8.8 8.8 9.2 0.74", "O 147 (Ga3) 3.37 6.24 6.31 5.95 6.49 0.30", "O 125 (InGa2) 3.54 5.48 5.76 5.35 5.99 0.40", "O 89 (Ga3) 3.60 6.42 6.09 5.69 6.33 0.14", "Ga 57 (4 O) 3.75 -18.7 -14.9 -15.0 -15.4 0.50", "O 166 (Ga4, was Ga3) 3.79 4.66 3.84 3.68 3.96 0.18", "Ga 17 (4 O) 3.81 10.6 13.4 13.4 13.6 0.38", "O 76 (In2Ga) 3.82 4.91 5.04 4.60 5.31 0.40", "Ga 63 (5 O, was 4 O) 3.91 19.6 -17.9 -18.0 -18.5 0.97"]}, "run_times": ["r²SCAN ground state, with core levels and field gradients, in VASP, 2 runs (180 to 181 atoms): 627 to 736 s each on 16 vCPUs (AMD EPYC).", "LAK ground state, with core levels and field gradients, in VASP (181 atoms): 1,143 s on 16 vCPUs (AMD EPYC).", "HSE06 ground state, with core levels and field gradients, in VASP (181 atoms): 2,732 s on 16 vCPUs (Intel Xeon)."]}